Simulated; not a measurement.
{"formula": "CaCu2Ge2", "space_group": "P4/nmm", "property": "plasma frequency and Fermi velocity", "method": {"name": "r²SCAN", "program": "The DFT code and BoltzTraP2 26.3.1", "known_error": "In our tests on 28 metals, its plasma frequencies missed the measured ones by 13% in the median and were mostly too high, most of all in the magnets Fe and FeSn, at 1.7 and 2.6 times the measured."}, "notes": ["BoltzTraP2 interpolated the bands from 720 irreducible k-points. The sums over the Fermi surface are at 300 K, without spin–orbit coupling. The plasma frequency is Drude's, unscreened. All electrons are taken to have one mean free path λ, which isn't calculated. Correlations that make electrons heavier are left out."], "caution": "The crystal's structure or ground state is in some doubt; see the notes after the results.", "structure": {"origin_choice": 2, "cell": {"a": 4.117, "c": 10.174}, "sites": [["Ca", "2c", 0.25, 0.25, 0.2444], ["Cu", "2a", 0.75, 0.25, 0], ["Cu", "2c", 0.25, 0.25, 0.6347], ["Ge", "2b", 0.75, 0.25, 0.5], ["Ge", "2c", 0.25, 0.25, 0.87]], "relaxed_in": "r²SCAN", "starting_structure": "a calculated one from the Alexandria database"}, "values": {"plasma_frequency_eV": 5.94, "rms_fermi_velocity_1e5_m_per_s": 8.15, "resistivity_times_mean_free_path_1e-16_ohm_m2": 11.7, "lowest_plasma_frequency_eV": 5.33, "highest_plasma_frequency_eV": 6.23, "resistivity_times_mean_free_path_along_best_axis_1e-16_ohm_m2": 10.5, "resistivity_times_mean_free_path_along_worst_axis_1e-16_ohm_m2": 15.0}, "ground_state": {"method": "r²SCAN", "program": "dft", "energy_above_hull_meV_per_atom": 46, "magnetic_order": "none"}, "notes_on_the_results": {"notes": ["The plasma frequency is 6.23 eV in the ab plane and 5.33 along c, with a root mean square of 5.94. On their own k-mesh, these sums have 0.35 states per eV and atom at the Fermi level.", "The resistivity times λ is 10.5 × 10⁻¹⁶ Ω m² in the ab plane and 15.0 along c, with a harmonic mean of 11.7.", "The remaining notes are on the crystal's structure and ground state.", "The crystal lies 46 meV per atom above another structure of this formula, one from the Materials Project in space group I4/mmm."]}, "run_times": {"this_property": ["r²SCAN single point with band energies (10 atoms, 256 k-points, bands at 56 k-points): 21 s on 4 vCPUs (Intel Xeon).", "r²SCAN single point with band energies, 6 runs (10 atoms, 256 k-points): from 9 s (bands at 312 k-points) to 50 s (bands at 320 k-points) on 16 vCPUs (Intel Xeon), summing to 2.2 min.", "BoltzTraP2, band interpolation and Boltzmann transport, 4 runs (10 atoms, 6 bands): from 6 s (56 irreducible k-points) to 11 s (720 irreducible k-points) on 4 vCPUs (AMD EPYC), summing to 34 s.", "Together these used 39 vCPU-minutes."]}}